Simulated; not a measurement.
{"formula": "PdSe2O5", "space_group": "C2/c", "property": "surface energy and band edges", "of": {"face": "(1 0 0)", "termination": "Se, with 2 O at 0.12 Å beneath it as cut"}, "method": {"name": "r²SCAN+rVV10 on a slab, with HSE06 for the band edges that are marked so", "program": "dft", "known_error": "In our tests on ten faces, ionisation energies were on average 0.4 eV off in HSE06 and 0.8 in r²SCAN, and up to 1.1 and 1.7 too low (MgO), and seven faces' affinities 0.3 and 0.4 eV off on average, and up to 0.9 and 1.2; the surface energy is untested."}, "notes": ["Layers, chains or molecules can stay where the learned potential left them, with forces under the limit, so the outer atoms' moves are unsure.", "The cut breaks no bond between nearest neighbours.", "The slab is bare and stoichiometric. A learned potential (PET-OMat) chose its cut and starting positions, from which r²SCAN+rVV10 relaxed it, with its middle held. A reconstruction may have been missed.", "The remaining notes are on the crystal's structure and ground state.", "In our tests on compounds of Rh, Ir, Pd, Pt or Au with oxygen or a halogen, the gap in r²SCAN+rVV10 was typically 30 to 50% narrower than HSE06's, which may itself be too wide."], "structure": {"cell": {"a": 12.172, "b": 5.598, "c": 7.065, "beta": 107.59}, "sites": [["Pd", "4a", 0, 0, 0], ["Se", "8f", 0.1397, 0.4115, 0.3208], ["O", "4e", 0, 0.5509, 0.25], ["O", "8f", 0.1296, 0.2299, 0.1266], ["O", "8f", 0.1292, 0.2314, 0.5076]], "relaxed_in": "r²SCAN+rVV10", "starting_structure": "a measured one from the Crystallography Open Database", "slab": {"atoms": 48, "thickness_A": 17.4, "surface_cell": {"a": 5.6, "b": 7.07, "gamma": 90.0}}}, "values": {"surface_energy_J_per_m2": 0.22, "ionisation_energy_eV": 5.46, "electron_affinity_eV": 4.23, "ionisation_energy_hse06_eV": 6.45, "electron_affinity_hse06_eV": 3.6, "gap_at_face_eV": 1.24, "tensile_surface_stress_averaged_over_directions_N_per_m": -0.1, "outer_atoms_move_out_from_slab_middle_A": {"Se": -0.01}}, "ground_state": {"method": "r²SCAN+rVV10", "program": "dft", "energy_above_hull_meV_per_atom": 0, "magnetic_order": "none"}, "run_times": {"this_property": ["The learned potential PET-OMat, first guess at the structure, which DFT may not use (16 atoms): 14 s on 4 vCPUs (AMD EPYC).", "The learned potential PET-OMat, screening and relaxations of candidate slabs, 3 runs (at most 128 atoms): from 2.1 min (1 face) to 9.0 min (13 faces) on 16 vCPUs (AMD EPYC), summing to 14 min.", "r²SCAN+rVV10 relaxation in a fixed cell (32 atoms, 9 k-points, cell with vacuum, 5 steps): 10 s on 16 vCPUs (AMD EPYC).", "r²SCAN+rVV10 single point, 5 runs: from 7 s (16 atoms, 45 k-points) to 78 s (32 atoms, 12 k-points, cell with vacuum) on 4 vCPUs, summing to 2.0 min.", "r²SCAN+rVV10 single point, 7 runs (cell with vacuum): from 15 s (48 atoms, 4 k-points) to 49 s (64 atoms, 6 k-points) on 16 vCPUs (Intel Xeon), summing to 3.5 min.", "r²SCAN+rVV10 relaxation in a fixed cell, 5 runs (cell with vacuum): from 9 s (48 atoms, 9 k-points, 2 steps) to 1.7 min (64 atoms, 6 k-points, 7 steps) on 16 vCPUs, summing to 4.4 min.", "r²SCAN+rVV10 single point with band energies, 3 runs (cell with vacuum): from 45 s (48 atoms, 12 k-points, bands at 22 k-points) to 2.3 min (96 atoms, 6 k-points, bands at 17 k-points) on 16 vCPUs (Intel Xeon), summing to 4.2 min.", "r²SCAN+rVV10 single point with band energies, 2 runs (16 atoms, bands at 1 k-point): 6 s (36 k-points) and 13 s (75 k-points) on 4 vCPUs.", "HSE06 single point with band energies (16 atoms, 75 k-points, bands at 2 k-points): 30 s on 16 vCPUs (Intel Xeon).", "HSE06 single point, 3 runs (cell with vacuum): from 30 s (48 atoms, 4 k-points) to 3.9 min (64 atoms, 4 k-points) on 16 vCPUs, summing to 5.0 min.", "Together these used 8.6 vCPU-hours.", "These runs were for 3 cuts of its faces together."]}}